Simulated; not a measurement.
{"formula": "Zn2Al2S5", "space_group": "P2_1", "property": "effective masses", "method": {"name": "r²SCAN without spin–orbit coupling or phonons, as the bare bands' conductivity masses, averaged over each edge's carriers at 300 K", "program": "The DFT code and BoltzTraP2 26.3.1", "known_error": "In our tests against HSE06 with spin–orbit coupling, r²SCAN's mean masses were 8% off for the electrons of 12 semiconductors and 13% off for the holes of nine, which were mostly too light."}, "notes": ["A carrier's mass is the harmonic mean over directions.", "The distance to the next band is the least at one k-point, among the states within 0.1 eV of the edge.", "The remaining notes are on the crystal's structure and ground state.", "The gap in r²SCAN is typically 20 to 30% too narrow, by our tests."], "values": {"electron_mass_mₑ": 0.3, "electron_masses_by_direction_mₑ": {"along b": 0.28, "at 8° from a": 0.31, "at 8° from the normal to the ab plane": 0.33}, "electron_density_of_states_mass_mₑ": 0.29, "effective_density_of_conduction_states_at_300_K_per_cm3": 4e+18, "conduction_bottom_at": "Γ", "distance_to_the_next_conduction_band_eV": 0.39, "hole_mass_mₑ": 1.8, "hole_masses_by_direction_mₑ": {"at 2° from the normal to the bc plane": 0.91, "along b": 3.1, "at 2° from c": 4.8}, "hole_density_of_states_mass_mₑ": 2.5, "effective_density_of_valence_states_at_300_K_per_cm3": 1e+20, "valence_top_at": "Γ", "distance_to_the_next_valence_band_eV": 0.02}, "structure": {"cell": {"a": 6.508, "b": 6.148, "c": 9.895, "beta": 109.16}, "sites": [["Zn", "2a", 0.0304, 0, 0.3893], ["Zn", "2a", 0.2388, 0.9863, 0.8077], ["Al", "2a", 0.1614, 0.4996, -0.0001], ["Al", "2a", 0.3712, 0.4972, 0.3968], ["S", "2a", 0.0406, 0.6156, 0.4009], ["S", "2a", 0.1639, 0.1299, 0.0037], ["S", "2a", 0.2433, 0.6119, 0.8091], ["S", "2a", 0.3758, 0.1286, 0.4057], ["S", "2a", 0.4276, 0.6228, 0.1983]], "relaxed_in": "r²SCAN", "starting_structure": "a calculated one from the Materials Project"}, "ground_state": {"method": "r²SCAN", "program": "dft", "energy_above_hull_meV_per_atom": 15, "magnetic_order": "none"}, "run_times": {"this_property": ["r²SCAN single point with band energies, 6 runs (18 atoms, 24 k-points): from 10 s (bands at 48 k-points) to 41 s (bands at 320 k-points) on 16 vCPUs (AMD EPYC), summing to 2.7 min.", "BoltzTraP2, band interpolation and Boltzmann transport (18 atoms, 8 bands, 660 irreducible k-points): 21 s on 4 vCPUs (AMD EPYC).", "Together these used 45 vCPU-minutes."]}}